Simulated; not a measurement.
{"formula": "SrLaSbTe", "space_group": "R3m", "property": "point defect", "of": {"defect": "C on Sb's site"}, "method": {"name": "HSE06 supercell at one k-point, with the atoms held where r²SCAN+rVV10 left them after a search in PBEsol, and corrected for its size", "program": "VASP 6.6.1, with our DFT code for the band gap and the permittivities, and pydefect 0.10.1 for the correction", "known_error": "Only two deep acceptors' levels were checked, which were 0.06 and 0.13 eV deeper than measured; it binds localised holes less deeply than our study in r²SCAN, by up to 2 eV in the widest gaps."}, "notes": ["Charges from +1 to −1 were calculated, in a supercell of 48 atoms whose images lie 12.4 Å apart. There, at one mean-value k-point, away from Γ, VASP relaxed eight defect structures with PBEsol, and then, with r²SCAN+rVV10, the best at each charge that the defect held. A relaxation stops, often at its first step in the second functional, once it is predicted to gain under 4 meV more in the first or 8 meV in the second, and that gain is counted. One that runs out of steps may have up to 50 meV left. The size correction (after Kumagai and Oba) uses a static permittivity of 14.7 to 19.0 by axis.", "Only the nearest neighbours are listed, so longer bonds may be left out.", "The remaining notes are on the crystal's structure and ground state.", "Without spin–orbit coupling, a narrow gap in r²SCAN+rVV10 of a compound of Sb, Te, Hg or Tl can be too wide as well as too narrow.", "With spin–orbit coupling a gap in r²SCAN+rVV10 is usually too narrow, so it needn't be nearer the real one than the gap without."], "caution": "Some of these results are doubtful; see the notes after them.", "structure": {"cell": {"a": 4.674, "c": 22.954}, "sites": [["Sr", "3a", 0, 0, 0], ["La", "3a", 0, 0, 0.4928], ["Sb", "3a", 0, 0, 0.7514], ["Te", "3a", 0, 0, 0.2448]], "relaxed_in": "r²SCAN+rVV10", "starting_structure": "a calculated one from the Alexandria database"}, "values": {"host_band_gap_eV": 0.91, "stable_charges": [0, -1], "further_charges_may_be_stable": true, "transition_levels": [{"charges": "0/-1", "above_valence_band_eV": 0.15, "below_conduction_band_eV": 0.76}]}, "ground_state": {"method": "r²SCAN+rVV10", "program": "our DFT code", "energy_above_hull_meV_per_atom": 66, "magnetic_order": "none"}, "notes_on_the_results": {"notes": ["VASP then ran HSE06 on two of the defect's structures and on the perfect cell, with the atoms held. Those are the states that were stable in r²SCAN or might become so, and the hybrid hasn't tested any other charge. The valence-band top is the perfect cell's highest level, moved by r²SCAN's step from its k-point to the true top, and the gap of 0.9 eV is HSE06's by our DFT code. These values leave out spin–orbit coupling, which narrows the ground state's gap by 0.20 eV.", "As the Fermi level rises through the gap, the defect's charge goes from 0 to −1. (0/−1) lies 0.15 eV above the valence-band top and 0.76 eV below the conduction-band bottom. No positive state was found to be stable in the gap (but no starting structure put a second hole into the first one's distortion).", "Counting from the valence-band top, the study from r²SCAN+rVV10's energies, in the same gap, has (0/−1) at 0.15 eV. That study's energy at a charge of 0 isn't plain r²SCAN's, whose self-interaction tends to spread a carrier. The trapped hole's energy is taken from its orbital, as calculated in the same structure without that carrier.", "At a charge of −1, it has 3 La at 2.45 Å, where Sb had 3 La at 3.20 Å and 3 Sr at 3.33 Å (of which 3 Sr are now 3.64 to 3.68 Å away), and lies 0.6 Å off the site. At a charge of 0, with one unpaired electron and 64% of the atoms' spin on one C, it has 3 La at 2.38 to 2.59 Å, where Sb had 3 La at 3.20 Å and 3 Sr at 3.33 Å (of which 3 Sr are now 3.74 to 3.88 Å away), and lies 0.7 Å off the site.", "Much of the conduction-band bottom lies on La, whose 4f levels r²SCAN+rVV10 misplaces, so the defect's levels are less sure than usual."]}, "run_times": {"this_property": ["Our DFT code, r²SCAN single point, 2 runs (4 atoms): 5 s (64 k-points) and 9 s (256 k-points) on 4 vCPUs (AMD EPYC).", "Our DFT code, r²SCAN single point with band energies, 3 runs (4 atoms): from 6 s (108 k-points, bands at 4 k-points) to 13 s (196 k-points, bands at 98 k-points) on 4 vCPUs (AMD EPYC), summing to 27 s.", "Our DFT code, HSE06 single point (4 atoms, 108 k-points): 15 s on 16 vCPUs (AMD EPYC).", "Our DFT code, r²SCAN DFPT Γ-point phonons, permittivity and Born charges with their ground state (4 atoms, 196 k-points, further k-points of its own for the field's response): 38 s on 16 vCPUs (AMD EPYC).", "pydefect, finite-size charge corrections, 12 runs: 2 to 3 s each on 4 vCPUs, summing to 28 s.", "Its runs, timed or not, include those on the perfect crystal, and the semilocal search for the defect's structures."]}}